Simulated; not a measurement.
{"formula": "GeSeS", "space_group": "Pmm2", "property": "surface energy and band edges", "of": {"face": "(0 0 1)", "terminations": ["Se, with Ge at 1.52 Å beneath it as cut", "S, with Ge at 1.41 Å beneath it as cut"]}, "method": {"name": "r²SCAN+rVV10 on a slab", "program": "dft"}, "notes": ["The cut breaks no bond between nearest neighbours.", "The slab's two sides differ, so its energy and stress are their means, and any pair of numbers is in the order of the terminations.", "The slab is bare and stoichiometric. A learned potential (PET-OMat) chose its cut."], "caution": "Some of these results are doubtful; see the notes after them.", "values": {"mean_surface_energy_J_per_m2": null, "ionisation_energy_eV": null, "electron_affinity_eV": null}, "structure": {"cell": {"a": 3.516, "b": 3.622, "c": 5.722}, "sites": [["Ge", "1a", 0, 0, 0], ["Se", "1b", 0, 0.5, 0.265], ["S", "1c", 0.5, 0, 0.7539]], "relaxed_in": "r²SCAN+rVV10", "starting_structure": "a calculated one from the Alexandria database", "slab": {"atoms": 12, "thickness_A": 22.9, "surface_cell": {"a": 3.52, "b": 3.62, "gamma": 90.0}}}, "ground_state": {"method": "r²SCAN+rVV10", "program": "dft", "energy_above_hull_meV_per_atom": 50, "magnetic_order": "none"}, "notes_on_the_results": {"notes": ["As cut, the slab seems to have an electric field inside, from a polar cut or from charge that passes between its sides, and it wasn't relaxed. Another termination of this face needn't have one. Such a field tilts a slab's levels, and makes its energy depend on its thickness. So its figures are unreliable, and none is given as a value.", "The remaining notes are on the crystal's structure and ground state.", "The crystal's relaxation began in space group P1 with 3 atoms in the primitive cell, and ended within 0.03 Å of the higher symmetry of space group Pmm2.", "In r²SCAN+rVV10, a gap as narrow as this crystal's is often half the real one, or less."], "on_the_method": {"known_error": "None applies, since it gives no value."}}, "run_times": {"this_property": ["The learned potential PET-OMat, first guess at the structure, which DFT may not use (3 atoms): 6 s on 4 vCPUs (AMD EPYC).", "The learned potential PET-OMat, screening and relaxations of candidate slabs (at most 128 atoms, 12 faces): 1.7 min on 16 vCPUs (Intel Xeon).", "r²SCAN+rVV10 single point, 2 runs: 11 s (3 atoms, 384 k-points) and 31 s (12 atoms, 64 k-points, cell with vacuum) on 4 vCPUs (AMD EPYC).", "r²SCAN+rVV10 single point, 2 runs: 19 s (3 atoms, 2,880 k-points) and 34 s (12 atoms, 240 k-points, cell with vacuum) on 16 vCPUs.", "r²SCAN+rVV10 single point with band energies, 2 runs (3 atoms, bands at 1 k-point): 9 s (256 k-points) and 9 s (216 k-points) on 4 vCPUs (AMD EPYC).", "HSE06 single point with band energies, 2 runs (3 atoms, 216 k-points): 13 s (bands at 1 k-point) and 17 s (bands at 5 k-points) on 16 vCPUs (AMD EPYC).", "Together these used 54 vCPU-minutes."]}}